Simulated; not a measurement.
{"step": "MoO2I* → MoO2* + I*", "face": "Mo(110)", "about": "Part of a network of reactions for the thermal atomic layer deposition of Mo on itself. The slab was cut from the crystal at rev-vdW-DF2's lattice (a = 3.149 Å), and is 6.7 Å thick, with its lowest 50% of atoms held. In rev-vdW-DF2's tests of this slab with Cl, CO and an adatom, a finer k-mesh than the energies' moved an energy of adsorption by up to 0.03 eV (1.5%), a wider cell (where the site was the same) by 0.02 eV (0.8%), and more held layers by 0.02 eV (0.9%), where the percentages are of those energies' mean size. ", "method": "Plane-wave PAW DFT in our DFT code. rev-vdW-DF2 made the structures and vibrations, from starts that learned potentials proposed, and r²SCAN+rVV10, optB88-vdW and RPBE are single points on those structures. optB88-vdW is close kin to rev-vdW-DF2, so their agreement shows little, and RPBE has no dispersion, so it binds large fragments too weakly. A star marks what is adsorbed. Each fragment is alone in its cell on a clean face, where a film that grows is crowded and rough. Energies are electronic, with no zero-point energy unless they say so. The slab is Mo64, with its lowest 32 atoms held, in a cell of 1.12 nm² by 22.5 Å, with a dipole correction. Its k-mesh is 2×2 shifted for structures and 3×3 for energies, which are extrapolated from a Gaussian smearing of 0.2 eV. Each energy had a search for lower electronic states. rev-vdW-DF2's also tested for a magnet, and the other methods have spin only where it found one. Wavenumbers are with the slab held still, so by the reduced mass the stretch of a bond to one of its atoms is too low, by up to about half where that atom is much the lighter. Reactants and products are each at their lowest found, and apart, from runs that aren't among those timed here. Atoms count as bonded within 1.22 times the sum of their covalent radii plus 0.1 Å, and hollows of different stacking aren't told apart.", "search": "The learned potential PET-MAD began 18 scans and 40 guesses with the bonds half made, and refined the lowest, which it also tried at 24 other places. Another learned potential climbed from 32 copies of the lowest tops. DFT tried 2 of the lowest paths, and a lower one may exist. Moves between sites and conformers are taken to be faster than the step. One calculator jumped between all these structures, which is the likely cause of any warning on its trajectory's energy.", "known_errors": ["Against 15 barriers of small molecules on Ru, Rh, Ir and NiAl, derived from measurements (three are those of functionals that match molecular beams, one of them RPBE), the mean absolute error was 0.41 eV (46% of the mean size) in rev-vdW-DF2, 0.50 (55%) in r²SCAN+rVV10, 0.35 (39%) in optB88-vdW and 0.16 (18%) in RPBE. On average rev-vdW-DF2 put the 7 from the gas 0.56 eV (77%) too low, the 5 splittings on the surface 0.29 eV (31%) too low and the 3 recombinations 0.28 eV (22%) too high. In rev-vdW-DF2, 29 differences between them of over 0.2 eV (0.87 on average) were 58% off, and 86% had the right sign. So rev-vdW-DF2 missed our pass mark (0.2 eV and 25%, with differences under 50% off and 85% right in sign). RPBE met it. Trends between faces are barely tested. No measured case had a halogen, a precursor or a large ligand, or was on Mo or a silicide.", "In all 26 whole reactions that were checked against tabulated enthalpies (of metal halides, carbonyls and RuO₄), all four methods put the way from the gaseous precursor to the film too far uphill, by a mean 1.6 to 1.9 eV a molecule (47% to 57% of the mean size). Their spread doesn't show this error, and how it's shared among the steps is unknown.", "A random 162 steps were searched again on PET-MAD alone, about three times as hard and from another seed. In rev-vdW-DF2 its top was over 0.1 eV lower (about 14% of a typical barrier) in 24, and that much higher in 11. Only 10 of the lower ones were converged saddles that lead to the products, and those were at most 0.5 eV lower.", "As a test of the program alone, VASP made r²SCAN+rVV10 single points on the same structures for 1099 steps of smaller fragments without spin. Its barriers differed from our DFT code's by a mean 0.004 eV (0.6% of their mean size), and by at most 0.03."], "outcome": "The top is a saddle that was converged on DFT's forces, with a negative curvature along its mode. DFT relaxations from its two sides gave the structures before and after it. Those could stop at 0.05 eV/Å, so either may be a shelf and no true minimum. The Mo–I distance is already 3.49 Å in the minimum before this saddle, as such a bond is stretched in the reactant too.", "top_above_the_reactants_eV": {"rev-vdW-DF2": 0.1, "r²SCAN+rVV10": 0.12, "optB88-vdW": 0.08, "RPBE": 0.06, "range": "0.06 eV, of values near zero (0.04 eV without RPBE)"}, "reaction_energy_eV": {"rev-vdW-DF2": -0.18, "r²SCAN+rVV10": -0.19, "optB88-vdW": -0.18, "RPBE": -0.21, "range": "0.03 eV, 16% of their mean size (0.01 eV without RPBE)", "signs": "agree"}, "rates": {"about": "By transition-state theory, at kT/h over the highest in free energy of the top and the two sides, with no tunnelling, diffusion or count of equivalent paths. Where two fragments meet, a constant is per site, and is to be multiplied by both coverages. The adsorbate's atoms vibrate harmonically on a rigid slab, with imaginary modes and those under 50 cm⁻¹ raised to that, which understates the entropy of what is loosely bound.", "°C": [200, 300, 400], "forward": {"rev-vdW-DF2_zero_point_change_to_the_top_eV": 0.0, "rev-vdW-DF2_prefactor_over_the_top_at_300_°C_per_s": "1.4e+12", "log10_rate_constant_per_s": {"rev-vdW-DF2": [11.1, 11.3, 11.4], "r²SCAN+rVV10": [10.9, 11.1, 11.3], "optB88-vdW": [11.4, 11.5, 11.6], "RPBE": [11.5, 11.6, 11.7], "range": [0.6, 0.5, 0.4], "range_without_RPBE": [0.5, 0.4, 0.3]}}, "backward": {"rev-vdW-DF2_zero_point_change_to_the_top_eV": 0.0, "rev-vdW-DF2_prefactor_over_the_top_at_300_°C_per_s": "1.7e+12", "log10_rate_constant_per_s": {"rev-vdW-DF2": [9.3, 9.8, 10.2], "r²SCAN+rVV10": [8.9, 9.5, 9.9], "optB88-vdW": [9.5, 10.0, 10.3], "RPBE": [9.3, 9.8, 10.2], "range": [0.6, 0.5, 0.4], "range_without_RPBE": [0.6, 0.5, 0.4]}}}, "in_rev-vdW-DF2": {"apart": {"MoO2I*": "Mo to 4 Mo; I to 3 Mo; O to 3 Mo (×2)", "MoO2*": "Mo to 4 Mo; O to 3 Mo (×2)", "I*": "I to 3 Mo"}, "along_the_path": {"before": {"eV_against_the_top_on_the_structures_mesh": -0.12, "parting_Mo1–I2_Å": 3.49, "bonded": "Mo to 4 Mo; I to 3 Mo; O to 3 Mo (×2)"}, "top": {"eV_against_the_top_on_the_structures_mesh": 0.0, "parting_Mo1–I2_Å": 4.12, "bonded": "Mo to 4 Mo; I to 2 Mo; O to 3 Mo (×2)"}, "after": {"eV_against_the_top_on_the_structures_mesh": -0.26, "parting_Mo1–I2_Å": 5.15, "bonded": "Mo to 4 Mo; I to 3 Mo; O to 3 Mo (×2)"}}, "at_the_top": {"bonds_to_the_slab_Å": {"Mo1–Mo(s)": [2.42, 2.42, 2.78, 2.79], "I2–Mo(s)": [2.8, 2.81], "O3–Mo(s)": [2.13, 2.14, 2.16], "O4–Mo(s)": [2.12, 2.15, 2.15]}, "own_bonds_Å": {"Mo1–O3": 2.15, "Mo1–O4": 2.16}, "bader_charge_e": -2.15, "bader_charges_e": {"Mo1": 0.51, "I2": -0.41, "O3": -1.12, "O4": -1.12}, "work_function_eV": {"clean": 4.84, "with_it": 4.41}, "d_band_centre_of_the_bonded_atoms_when_clean_eV": -0.21, "largest_move_of_a_slab_atom_Å": 0.16, "wavenumbers_cm-1": "39i 70 115 121 152 232 310 318 342 367 448 460", "structure_Å": "Mo1 0.00 0.00 1.76; I2 -4.06 0.03 2.47; O3 0.32 -2.10 1.44; O4 -0.31 2.11 1.43; Mo(s) -1.02 -1.29 -0.01; Mo(s) -1.82 1.33 0.11; Mo(s) 1.81 -1.31 0.11; Mo(s) 1.03 1.30 0.00; Mo(s) -3.62 -1.32 0.04; Mo(s) -4.56 1.35 0.04; Mo(s) 0.04 -3.79 0.13; Mo(s) -0.05 3.81 0.14"}}, "notes_on_the_results": {"doubts": ["MoO2I* is 0.47 eV higher in rev-vdW-DF2 in the lowest pose found with no bond past the usual limit."]}, "run_times": ["a search for a fragment's poses with the learned potential PET-MAD (68 atoms): 442 s on 16 vCPUs (AMD EPYC).", "a search for a step's saddles with the learned potential PET-MAD (68 atoms): 523 s on 16 vCPUs (AMD EPYC).", "rev-vdW-DF2 search for a saddle and its ends in our DFT code, with the learned potential PET-MAD choosing the steps, 4 runs (68 atoms): 247 to 776 s each on 16 vCPUs (AMD EPYC).", "rev-vdW-DF2 relaxation of a slab in our DFT code (64 atoms): 29 s on 16 vCPUs (AMD EPYC).", "rev-vdW-DF2 single point on a slab in our DFT code, with a search for lower electronic states, 3 runs (64 to 68 atoms): 19 to 318 s each on 16 vCPUs (AMD EPYC).", "r²SCAN+rVV10 single point on a slab in our DFT code, with a search for lower electronic states, 2 runs (64 to 68 atoms): 123 to 180 s each on 16 vCPUs (AMD EPYC).", "optB88-vdW single point on a slab in our DFT code, with a search for lower electronic states, 2 runs (64 to 68 atoms): 37 to 53 s each on 16 vCPUs (AMD EPYC).", "RPBE single point on a slab in our DFT code, with a search for lower electronic states, 2 runs (64 to 68 atoms): 32 to 53 s each on 16 vCPUs (AMD EPYC).", "searches for saddles and their ends with a learned potential, and not DFT (68 atoms): 17 s on one shared H100.", "rev-vdW-DF2 force constants of an adsorbate by finite differences in our DFT code (68 atoms): 458 s on 16 vCPUs (AMD EPYC)."]}